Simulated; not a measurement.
{"formula": "NH4LuP2O7", "space_group": "P2_1/c", "property": "electric field gradients and quadrupole couplings", "method": {"name": "r²SCAN", "program": "dft", "known_error": "In our tests on 74 crystals, 83 quadrupole couplings of various elements lay typically 10% from the measured ones, and within 25% four times in five, though small ones can be far off."}, "notes": ["The gradients are for atoms at rest. Vzz is the tensor's principal value of largest size. A coupling is the size of eQVzz/h, for the isotope's tabulated quadrupole moment Q (Stone, IAEA, INDC(NDS)-0833, 2021). A site's number counts its element's sites in the structure's order.", "Spin–orbit coupling is left out, which can move the gradients at and beside Lu. In our tests it moved some heavy elements' by next to nothing, and Bi's in Bi₂Se₃ by over half.", "Our tests had no ²H, and no ¹⁴N in a molecule. Where water or a CH₃, NH₃ or NH₄ group turns, a measured coupling is an average, and can be far smaller.", "The remaining notes are on the crystal's structure and ground state.", "The gap in r²SCAN is typically 20 to 30% too narrow, by our tests."], "values": {"sites": {"N": {"Vzz_1e21_V_per_m2": 0.53, "asymmetry": 0.41, "Vzz_axis": "towards a neighbouring H", "isotope": "14N", "quadrupole_coupling_size_MHz": 0.261, "highest_NQR_line_MHz": 0.222}, "H1": {"Vzz_1e21_V_per_m2": 2.8, "asymmetry": 0.0, "isotope": "2H", "quadrupole_coupling_size_MHz": 0.193, "highest_NQR_line_MHz": 0.145}, "H2": {"Vzz_1e21_V_per_m2": 2.87, "asymmetry": 0.01, "isotope": "2H", "quadrupole_coupling_size_MHz": 0.198, "highest_NQR_line_MHz": 0.149}, "H3": {"Vzz_1e21_V_per_m2": 3.25, "asymmetry": 0.02, "isotope": "2H", "quadrupole_coupling_size_MHz": 0.225, "highest_NQR_line_MHz": 0.17}, "H4": {"Vzz_1e21_V_per_m2": 2.66, "asymmetry": 0.01, "isotope": "2H", "quadrupole_coupling_size_MHz": 0.184, "highest_NQR_line_MHz": 0.138}, "Lu": {"Vzz_1e21_V_per_m2": 7.52, "asymmetry": 0.6, "isotope": "175Lu", "quadrupole_coupling_size_MHz": 634, "highest_NQR_line_MHz": 131}, "P1": {"Vzz_1e21_V_per_m2": 5.07, "asymmetry": 0.27}, "P2": {"Vzz_1e21_V_per_m2": 5.57, "asymmetry": 0.01}, "O1": {"Vzz_1e21_V_per_m2": 8.5, "asymmetry": 0.11, "isotope": "17O", "quadrupole_coupling_size_MHz": 5.26, "highest_NQR_line_MHz": 1.58}, "O2": {"Vzz_1e21_V_per_m2": 8.4, "asymmetry": 0.27, "isotope": "17O", "quadrupole_coupling_size_MHz": 5.2, "highest_NQR_line_MHz": 1.54}, "O3": {"Vzz_1e21_V_per_m2": 8.87, "asymmetry": 0.16, "isotope": "17O", "quadrupole_coupling_size_MHz": 5.49, "highest_NQR_line_MHz": 1.64}, "O4": {"Vzz_1e21_V_per_m2": 8.8, "asymmetry": 0.11, "isotope": "17O", "quadrupole_coupling_size_MHz": 5.45, "highest_NQR_line_MHz": 1.63}, "O5": {"Vzz_1e21_V_per_m2": 13.0, "asymmetry": 0.51, "isotope": "17O", "quadrupole_coupling_size_MHz": 8.02, "highest_NQR_line_MHz": 2.3}, "O6": {"Vzz_1e21_V_per_m2": 8.65, "asymmetry": 0.17, "isotope": "17O", "quadrupole_coupling_size_MHz": 5.35, "highest_NQR_line_MHz": 1.6}, "O7": {"Vzz_1e21_V_per_m2": 8.67, "asymmetry": 0.25, "isotope": "17O", "quadrupole_coupling_size_MHz": 5.36, "highest_NQR_line_MHz": 1.59}}}, "structure": {"cell": {"a": 7.721, "b": 10.921, "c": 8.644, "beta": 107.47}, "sites": [["N", "4e", 0.1755, 0.1782, 0.0741], ["H", "4e", 0.0992, 0.2089, 0.1458], ["H", "4e", 0.1159, 0.2107, 0.9586], ["H", "4e", 0.1671, 0.0849, 0.0701], ["H", "4e", 0.3092, 0.205, 0.1236], ["Lu", "4e", 0.2384, 0.5987, 0.2581], ["P", "4e", 0.1214, 0.6028, 0.8212], ["P", "4e", 0.4295, 0.6338, 0.6968], ["O", "4e", -0.0039, 0.5059, 0.7209], ["O", "4e", 0.0683, 0.7304, 0.7476], ["O", "4e", 0.1349, 0.5997, -0.0021], ["O", "4e", 0.3153, 0.6135, 0.5229], ["O", "4e", 0.3204, 0.5705, 0.809], ["O", "4e", 0.3903, 0.0679, 0.7602], ["O", "4e", 0.4535, 0.7319, 0.2475]], "relaxed_in": "r²SCAN", "starting_structure": "a calculated one from the Materials Project"}, "ground_state": {"method": "r²SCAN", "program": "dft", "energy_above_hull_meV_per_atom": 0, "magnetic_order": "none"}, "notes_on_the_results": {"notes": ["By Löwdin's projections, N's p orbital along the axis of Vzz holds 1.40 electrons, and the two across it 1.41 each on average. These counts move charge from anions to cations, so they compare only between sites with like neighbours, and to about 0.03 electron. In our tests an imbalance of under 0.2 electron followed the gradient poorly."]}, "run_times": {"this_property": ["r²SCAN single point with electric field gradients (60 atoms, 60 k-points): 30 s on 16 vCPUs (AMD EPYC).", "r²SCAN single point (60 atoms, 60 k-points): 53 s on 16 vCPUs (AMD EPYC).", "Together these used 22 vCPU-minutes."]}}